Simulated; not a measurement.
{"formula": "KCd2AtO6", "space_group": "R3", "property": "relaxed structure and formation energy", "method": {"name": "r²SCAN", "program": "our DFT code", "known_error": "On oxides and halides in our tests, it missed measured formation enthalpies by 0.07 eV per atom and volumes by 1% on average."}, "notes": ["A learned potential took the relaxation's first steps, and DFT finished it. No distortion of lower symmetry was looked for, except any that an order of spins or orbitals brings, so the crystal may be unstable against one.", "The values with spin–orbit coupling rest on a further run, with no atom moved. All the others leave it out. In our tests on six compounds, our DFT code and VASP differed by 0.01 eV per atom on average in the coupling's effect on the formation energy.", "The hull is built from a list of measured and predicted phases of these elements, in the same method. Most of those were relaxed by a learned potential and then loosely by DFT, which in a few left the potential's cell as it was.", "A label such as Cd1 counts that element's sites, in the structure's order.", "Our list of phases has no other structure of this formula, so none was compared.", "Nearly all the compounds of At from which the hull is built are copies of like elements' compounds, so a missing competing phase is likelier than usual.", "Spin–orbit coupling, left out unless a result names it, is strong in At. In our r²SCAN tests it raised four astatides' formation energies by 0.2 eV per At atom, lowered KAtF₄'s by as much, and narrowed the astatides' gaps by up to 0.9 eV.", "Astatine has no stable isotope, so this crystal is radioactive.", "The gap of an oxide of Zn, Cd, In or tetravalent Sn in r²SCAN is often half the real one."], "values": {"formation_energy_eV_per_atom": -0.902, "energy_above_hull_meV_per_atom": 94, "band_gap_eV": 0.77, "gap_is_direct": false, "least_direct_gap_eV": 0.81, "density_g_per_cm3": 6.25, "volume_Å3_per_atom": 15.15, "magnetic_order": "none", "formation_energy_with_spin_orbit_eV_per_atom": -0.826, "band_gap_with_spin_orbit_eV": 0.79, "least_direct_gap_with_spin_orbit_eV": 0.83, "dimensions_of_bonding": 3, "is_polar": true, "nearest_neighbours_Å": {"At–O": 2.0, "Cd–O": 2.2, "K–O": 2.53}, "neighbours": {"K": "6 O (3 at 2.53 and 3 at 2.77 Å) [KO₆ octahedron, angles 79 to 106°]", "Cd1": "6 O (3 at 2.20 and 3 at 2.49 Å) [CdO₆ octahedron, uneven bonds, angles 71 to 104°]", "Cd2": "6 O (3 at 2.27 and 3 at 2.46 Å) [CdO₆ octahedron, angles 66 to 104°]", "At": "6 O (3 at 2.00 and 3 at 2.02 Å)", "O1": "1 At at 2.02 Å, 2 Cd at 2.27 and 2.49 Å and 1 K at 2.77 Å", "O2": "1 At at 2.00 Å, 2 Cd at 2.20 and 2.46 Å and 1 K at 2.53 Å"}, "shortest_distances_of_other_pairs_Å": {"K–Cd": 3.3}, "lowest_mixture_of_other_formulas": [{"formula": "KAtO3", "space_group": "P1", "share_of_atoms": 0.5, "formation_energy_eV_per_atom": -0.98, "structure_is_by_analogy": true}, {"formula": "CdO", "space_group": "Fm-3m", "share_of_atoms": 0.4, "formation_energy_eV_per_atom": -1.257, "structure_is_from": "the Materials Project"}, {"formula": "O2", "space_group": "C2/m", "share_of_atoms": 0.1, "formation_energy_eV_per_atom": -0.028, "structure_is_from": "the Materials Project"}], "energy_above_that_mixture_meV_per_atom": 94}, "structure": {"cell": {"a": 5.811, "c": 15.538}, "sites": [["K", "3a", 0, 0, 0], ["Cd", "3a", 0, 0, 0.2124], ["Cd", "3a", 0, 0, 0.7273], ["At", "3a", 0, 0, 0.5221], ["O", "9b", 0.039, 0.3692, 0.1209], ["O", "9b", 0.0907, 0.7083, 0.2705]], "relaxed_in": "r²SCAN", "before_relaxation": {"source": "a guess, made by putting other elements into another crystal's structure, with its cell estimated from like compounds, by learned potentials and a fit to DFT's volumes", "space_group": "R3", "cell": {"a": 5.825, "c": 15.601}, "sites": [["K", "3a", 0, 0, 0], ["Cd", "3a", 0, 0, 0.2146], ["Cd", "3a", 0, 0, 0.7346], ["At", "3a", 0, 0, 0.5301], ["O", "9b", 0.0326, 0.3587, 0.13], ["O", "9b", 0.1026, 0.7257, 0.2813]]}}, "notes_on_the_results": {"notes": ["Through its 6 O, Cd1 shares edges with 3 At, and corners with 6 Cd (Cd–O–Cd 119 to 140°). Through its 6 O, Cd2 shares a face with 1 At, and corners with 6 Cd (Cd–O–Cd 119 to 140°) and 3 At. Through its 6 O, At shares a face with 1 Cd, edges with 3 Cd, and corners with 3 Cd. That count leaves out K.", "The formation energy is relative to bcc K, hcp Cd, solid At₂ (a calculated form, as the solid has never been made) and O₂ molecules.", "The relaxed crystal is itself among the listed phases, one built by analogy with a form of KCd₂IO₆.", "No moments survive from a start with parallel spins.", "The band gap is indirect, from a point near k = (0, 0, 0.51) to Γ. At their nearest, the two edges' k-points lie 0.21 Å⁻¹ apart. The least direct gap lies at Γ. Here k is in the reciprocal axes of the conventional cell.", "Spin–orbit coupling changes the gap by at most a third, and on average narrows the direct gaps by under a third of the least one, so the bands are taken not to be inverted by it."]}, "run_times": {"relaxation_and_ground_state": ["The learned potential PET-MAD, first guess at the structure, which DFT may not use (10 atoms): 14 s on 4 vCPUs (AMD EPYC).", "Our DFT code, r²SCAN single point, 4 runs (10 atoms): from 10 s (98 k-points) to 30 s (4×4×4 k-mesh, spin-polarised) on 4 vCPUs (Intel Xeon), summing to 84 s.", "Our DFT code, r²SCAN relaxation (10 atoms, 5×5×5 k-mesh, 12 steps): 1.8 min on 4 vCPUs (Intel Xeon).", "Our DFT code, r²SCAN single point with band energies (10 atoms, 162 k-points, bands at 146 k-points): 13 s on 16 vCPUs (AMD EPYC).", "Our DFT code, r²SCAN single point with band energies, 2 runs (10 atoms, 162 k-points): 15 s (bands at 7 k-points) and 19 s (bands at 10 k-points) on 4 vCPUs (Intel Xeon).", "Our DFT code, r²SCAN+SOC single point with band energies, 2 runs (10 atoms, 98 k-points): 27 s (bands at 10 k-points) and 95 s (with a search for the band edges over many further k-points) on 16 vCPUs (Intel Xeon).", "Together these used 52 vCPU-minutes."]}}